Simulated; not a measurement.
{"formula": "ErAl2Ge2", "space_group": "P-3m1", "property": "phonon-limited electrical resistivity", "method": {"name": "Harmonic phonons and their coupling to the electrons by linear response in r²SCAN, without spin–orbit coupling, and then the Boltzmann equation, whose result our own script scales to the converged plasma energy", "program": "our DFT code", "known_error": "In our tests it gave 0.35 to 1.6 times the measured resistivities of 37 compounds, and typically 0.85 times, but no crystal in those tests has 4f moments."}, "notes": ["The mesh of phonons stands for a supercell 13 Å wide. The electrons' smearing of 0.4 eV, with which the phonons were calculated, can hide a weak charge-density wave. For the sums over the Fermi surface, the phonons and their coupling were interpolated onto a much denser mesh.", "The resistivity that is given without an axis is the inverse of the conductivity's mean over directions, the mean free path is a mean too, and the plasma energy a root mean square.", "The 4f moments of Er, which would scatter the carriers too, are left out.", "In our tests on 20 superconductors, λ in r²SCAN was typically 1.5 times the value inferred from experiment.", "The remaining notes are on the crystal's structure and ground state.", "Er is calculated as trivalent, with its 4f electrons held in the core, so their moment and levels are left out. Its PAW file is pslibrary's, regenerated with an added f projector that was set by agreement with VASP."], "caution": "Some of these results are doubtful; see the notes after them.", "values": {"resistivity_300K_microohm_cm": 17, "resistivity_by_axis_300K_microohm_cm": {"a": 12, "c": 120}, "resistivity_rise_300K_percent_per_K": 0.36, "resistivity_77K_microohm_cm": 2.9, "resistivity_of_8nm_wire_along_best_of_three_axes_300K_microohm_cm": 22, "current_weighted_mean_free_path_300K_nm": 10, "drude_lifetime_300K_fs": 12, "electronic_thermal_conductivity_by_wiedemann_franz_300K_W_per_m_K": 43, "plasma_energy_eV": 5.0, "plasma_energy_by_axis_eV": {"a": 5.9, "c": 1.8}, "root_mean_square_fermi_speed_1e6_m_per_s": 0.84, "states_of_both_spins_at_fermi_level_per_eV_per_atom": 0.27, "electron_phonon_coupling_lambda": 0.32, "transport_electron_phonon_coupling": 0.36, "phonon_energy_below_which_half_of_the_transport_coupling_lies_meV": 14, "phonon_energy_below_which_half_of_the_resistivity_at_77K_lies_meV": 10}, "structure": {"cell": {"a": 4.23, "c": 6.557}, "sites": [["Er", "1a", 0, 0, 0], ["Al", "2d", "1/3", "2/3", 0.3549], ["Ge", "2d", "1/3", "2/3", 0.7437]], "relaxed_in": "r²SCAN", "starting_structure": "a calculated one from the Materials Project"}, "ground_state": {"method": "r²SCAN", "program": "our DFT code", "energy_above_hull_meV_per_atom": 0, "magnetic_order_without_4f_moments": "none"}, "notes_on_the_results": {"notes": ["In μΩ cm, the resistivity is 1207 times the transport coupling, λ_tr, over the square of the plasma energy in eV, times 0.96 for how fully 300 K excites the phonons, and times 1.01 for the rest: the current favours the states that scatter least, and the bands change within kT of the Fermi level. The rise with temperature and the value at 77 K are by Ziman's formula, which at 77 K lay 10 to 80% above the full Boltzmann equation in our tests.", "The wire is a square one along a, the best of three directions at right angles, whose walls scatter every electron diffusely. Wires in other directions may differ: in our two tests on cubic metals, they gave up to 7% more in NiAl, and about twice as much in ReO₃.", "The mean free path isn't scaled to the converged plasma energy, and its convergence with the mesh for the Fermi surface wasn't checked. With an eighth of the points on the mesh for the Fermi surface, the resistivity comes out 2% lower, and changes by up to 3% along single directions, and the wire's differs by 1%. The full mesh's density of states is within 3% of the converged one. The phonons' own mesh wasn't refined. At q = (0.5, 0, 0) and q = (0.5, 0, 0.5) in the reciprocal axes of the cell that is given, where a distortion would double the primitive cell, the phonons are merely interpolated, so an instability there could be missed."]}, "run_times": {"this_property": ["Our DFT code, r²SCAN single point, 2 runs (5 atoms): 5 s (144 k-points) and 9 s (972 k-points) on 4 vCPUs (AMD EPYC).", "Our DFT code, r²SCAN relaxation (5 atoms, 450 k-points, 4 steps): 9 s on 4 vCPUs (AMD EPYC).", "Our DFT code, r²SCAN DFPT electron–phonon coupling with its ground state, Boltzmann resistivity and Eliashberg equations (5 atoms, 486 k-points, 18-point q-mesh, 9,216-point fine k- and q-mesh): 11 min on 16 vCPUs (AMD EPYC).", "Together these used 2.8 vCPU-hours."]}}